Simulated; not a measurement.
{"formula": "TiPd4Sn", "space_group": "C2/m", "property": "orbital make-up of the electronic states", "method": {"name": "r²SCAN, with Löwdin's projections of the states", "program": "our DFT code", "known_error": "In our tests on 61 crystals, our DFT code and VASP agreed within 0.05 eV on a centre and 1 point on a share nine times in ten, but another choice of orbitals often changes a share by 10 to 60% of itself, and typically moves a centre by 0.1 eV, or by 0.3 for an early metal's d and 0.7 for a metal's p."}, "notes": ["Our DFT code projects the states on free atoms' orbitals, made orthogonal by Löwdin's method, and our own script averages over energy, so counts and shares are approximate.", "A shell's centre is the mean energy of the middle 80% of its filled states, over all its element's atoms, and its marks are the means around their 10% and 90% points. Its count includes its share of the bonds, so a formally empty shell has one too.", "Energies are from the Fermi level, and states are counted down to −12 eV, or −17 for Ti 3d, Sn 5s and Sn 5p. A shell may have gaps between its marks, so its centre is a mean and needn't be a level. Weight in a distant band can pull a mark far out, and the centre too.", "Densities of states are of both spins, and are converged to about 5%, except beside narrow peaks and in dips. Those at the Fermi level are averaged over about 0.1 eV, so beside a steep edge they take in its tail.", "The rest of the states lies in shells that aren't named, such as most elements' outer s, or in no orbital, as between the atoms. Most metals' empty p shells aren't projected on, so their neighbours' counts and shares take in part of that weight.", "These states are calculated without spin–orbit coupling, which would split Sn 5p."], "values": {"filled_shells": {"Ti 3d": {"electrons_per_atom": 2.7, "centre_eV": -2.35, "lower_mark_eV": -4.9, "upper_mark_eV": -0.3}, "Pd 4d": {"electrons_per_atom": 9.3, "centre_eV": -3.21, "lower_mark_eV": -4.9, "upper_mark_eV": -1.4}, "Sn 5s": {"electrons_per_atom": 1.4, "centre_eV": -8.13, "lower_mark_eV": -9.7, "upper_mark_eV": -1.9}, "Sn 5p": {"electrons_per_atom": 2.8, "centre_eV": -3.85, "lower_mark_eV": -5.9, "upper_mark_eV": -0.7}}, "states_at_the_fermi_level_per_eV_per_atom": 0.53, "mean_states_per_eV_per_atom_in_ranges_from_the_fermi_level": {"−1.5 to 0 eV": 0.72, "−0.3 to 0 eV": 0.58, "0 to 0.3 eV": 0.52, "0 to 1.5 eV": 0.69}, "shares_at_the_fermi_level_percent": {"Ti 3d": 33, "Pd 4d": 33, "Sn 5p": 13, "Sn 5s": 3, "the rest": 18}, "states_at_the_fermi_level_per_eV_per_atom_of_its_element": {"Ti 3d": 1.06, "Pd 4d": 0.26, "Sn 5s": 0.087, "Sn 5p": 0.43}}, "structure": {"cell": {"a": 9.063, "b": 3.742, "c": 5.906, "beta": 108.69}, "sites": [["Ti", "2a", 0, 0, 0], ["Pd", "4i", 0.3362, 0, 0.155], ["Pd", "4i", 0.3396, 0, 0.6788], ["Sn", "2c", 0, 0, 0.5]], "relaxed_in": "r²SCAN", "starting_structure": "a calculated one from the Alexandria database"}, "ground_state": {"method": "r²SCAN", "program": "our DFT code", "energy_above_hull_meV_per_atom": 39, "magnetic_order": "none"}, "notes_on_the_results": {"notes": ["Within 1.5 eV of the Fermi level the density of states, per eV and atom and averaged over about 0.1 eV, is highest (1.85) at the lower end of that range. Within 1.5 eV of the Fermi level it is lowest (0.48) at −0.85 eV."]}, "run_times": {"this_property": ["Our DFT code, r²SCAN single point with density of states (6 atoms, 700 k-points, 4,332-point k-mesh for the density of states): 36 s on 16 vCPUs (AMD EPYC)."]}}